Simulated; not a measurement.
{"formula": "Ba2Pd5In4", "space_group": "Fmmm", "property": "surface energy and work function", "of": {"face": "(0 1 0)", "termination": "half a plane of Ba2Pd, with 2 In at 1.70 Å beneath it as cut"}, "method": {"name": "r²SCAN on a slab", "program": "dft", "known_error": "In our r²SCAN tests, work functions were 0.2 eV too low on average and up to 0.7 (37 faces of 16 crystals), and five elements' mean surface energies within 21% of measurement; compounds' are untested."}, "notes": ["The surface stress is rough: in our test on one face of a metal, it went from 0.8 to 1.9 N/m with the mesh and the thickness.", "The cut leaves half of one plane on each side, and a face that ends in a whole plane can have very different values.", "The cut breaks 15.9 Ba–In (3.50 to 4.27 Å), 15.9 Ba–Pd (3.59 to 3.73 Å), 4.0 In–In (3.39 Å), 4.0 Pd–In (2.69 Å) and 4.0 Pd–Pd (3.03 Å) bonds per nm², for the two new faces together.", "The slab is bare and stoichiometric. A learned potential (PET-OMat) chose its cut and starting positions, from which r²SCAN relaxed it. A reconstruction may have been missed, and no other thickness was tried."], "values": {"surface_energy_J_per_m2": 0.78, "work_function_eV": 2.69, "tensile_surface_stress_averaged_over_directions_N_per_m": 1.0, "outer_atoms_move_out_from_slab_middle_A": {"Ba": -0.1, "Pd": -0.15}}, "structure": {"cell": {"a": 6.129, "b": 10.471, "c": 16.369}, "sites": [["Ba", "8i", 0, 0, 0.367], ["Pd", "4a", 0, 0, 0], ["Pd", "8e", 0.25, 0.25, 0], ["Pd", "8f", 0.25, 0.25, 0.25], ["In", "16m", 0, 0.1621, 0.1275]], "relaxed_in": "r²SCAN", "starting_structure": "a calculated one from the Alexandria database", "slab": {"atoms": 44, "thickness_A": 10.5, "surface_cell": {"a": 6.13, "b": 16.37, "gamma": 90.0}}}, "ground_state": {"method": "r²SCAN", "program": "dft", "energy_above_hull_meV_per_atom": 47, "magnetic_order": "none"}, "notes_on_the_results": {"notes": ["Another cut of this face gives 0.81 J/m², as the mean of its two sides."]}, "run_times": {"this_property": ["The learned potential PET-OMat, first guess at the structure, which DFT may not use (11 atoms): 11 s on 4 vCPUs (AMD EPYC).", "The learned potential PET-OMat, screening and relaxations of candidate slabs, 3 runs (at most 112 atoms): from 52 s (1 face) to 6.1 min (14 faces) on 16 vCPUs (AMD EPYC), summing to 8.3 min.", "r²SCAN relaxation in a fixed cell, 6 runs (cell with vacuum): from 26 s (22 atoms, 36 k-points, 5 steps) to 4.7 min (33 atoms, 30 k-points, 6 steps) on 16 vCPUs, summing to 13 min.", "r²SCAN single point, 12 runs: from 31 s (22 atoms, 81 k-points, cell with vacuum) to 6.2 min (66 atoms, 36 k-points, cell with vacuum) on 16 vCPUs, summing to 20 min.", "Together these used 11 vCPU-hours.", "These runs were for 6 cuts of its faces together."]}}